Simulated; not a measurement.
{"formula": "BaMnGa2Ge", "space_group": "P4/mmm", "property": "optical response and colour of a metal", "method": {"name": "r²SCAN", "program": "dft", "known_error": "In our tests on 21 metals, its reflectance near 633 nm missed the measured one by 4 percentage points in the median, but by 19 to 28 in copper, TiN and AuAl₂, and in an earlier test by 38 in VN."}, "notes": ["The spectrum is that of independent particles, without local fields or spin–orbit coupling. The free electrons' damping isn't calculated, but taken as 0.1 eV. The transitions between bands are smeared by 0.1 eV, and their lifetimes, which would smooth peaks and dips, are left out.", "A reflectance is a flat surface's at normal incidence, and the colour is that of its mirror reflection in daylight. They and ε are means over polarisations. The film is free-standing and has that mean ε, and the sunlight is AM1.5G. The sphere is far smaller than the wavelength, and a value for a range is a mean over photon energy. The dip is the lowest clear local minimum from 390 to 750 nm, and its place is only rough.", "These are the figures of the magnetic order that is given, and can change much with that order. The plasma energy and colour can be far off if the moments are false.", "The lowest plasmon is taken as the first energy at which ε₁ rises through zero with an ε₂ under 2, or under 5 if that zero is sharp. The strongest peak of energy loss can lie far higher. Over 8 eV ε₁ often grazes zero, so the plasmon can be many eV wide, and another zero could have counted. Its energy hasn't been tested against measurement.", "The remaining notes are on the crystal's structure and ground state.", "r²SCAN can give a metal moments that are too large, or that the real one lacks, and can choose the wrong order."], "values": {"unscreened_plasma_energy_of_free_electrons_eV": 2.84, "least_unscreened_plasma_energy_over_polarisations_eV": 2.59, "polarisation_of_plasmon_and_onset": "along c", "lowest_plasmon_eV": 12.59, "interband_onset_eV": null, "reflectance_percent": {"450 nm": 51, "550 nm": 49, "633 nm": 52, "650 nm": 52}, "permittivity_at_633_nm": {"ε1": 6.1, "ε2": 22}, "dip_in_reflectance": {"wavelength_nm": 520, "reflectance_percent": 48}, "interband_ε2": {"0.5 eV": 15, "0.75 eV": 17, "1 eV": 19, "1.25 eV": 22, "1.5 eV": 23, "2 eV": 22, "3 eV": 19, "5 eV": 6.0}, "colour_CIELAB": {"L*": 76, "a*": 3, "b*": 0, "C*": 3}, "sunlight_absorbed_by_an_opaque_piece_percent": 49, "daylight_through_a_10_nm_film_percent": 23, "width_of_hyperbolic_range_eV": 0.0, "absorption_of_a_small_sphere_in_water_um2_per_um3": {"400 to 700 nm": 12, "700 to 1350 nm": 4.1}, "mean_interband_ε2_from_800_to_2500_nm": 19}, "structure": {"cell": {"a": 4.819, "c": 4.758}, "sites": [["Ba", "1a", 0, 0, 0], ["Mn", "1d", 0.5, 0.5, 0.5], ["Ga", "2e", 0, 0.5, 0.5], ["Ge", "1c", 0.5, 0.5, 0]], "relaxed_in": "r²SCAN", "starting_structure": "a calculated one from the Alexandria database"}, "ground_state": {"method": "r²SCAN", "program": "dft", "energy_above_hull_meV_per_atom": 161, "magnetic_order": "antiferromagnetic"}, "notes_on_the_results": {"notes": ["The free electrons' plasma energy is 2.84 eV (2.6 across c and 3.3 along c). The plasmon is given for light polarised along c, where the crystal conducts best. That polarisation's ε₁ first rises through zero at 0.65 eV, but with an ε₂ of 18 that is too damped to count as a plasmon. The lowest zero that is sharp, or has little loss, is the plasmon at 12.59 eV.", "Up to 8 eV, the mean ε₂ of the transitions between bands has a local peak of 25 at 1.6 eV. For light polarised along c, the ε₂ of the transitions between bands is already over 1 at 0.3 eV, the lowest energy that is looked at, so no onset is given. A clear window, in which it stays under 1 just above the plasmon, is looked for only where the plasmon lies under 5 eV.", "The absorption of a small sphere of it in water has no strong, clear peak between 0.5 and 5 eV, but rises to 90 μm² per μm³ by 5 eV. The sphere's plasmon needs ε₁ near −3.5 and a small ε₂.", "From 3.03 eV to 3.14 eV, ε₁ is negative for one polarisation and positive for another, and that is the widest of several such stretches. But to count as hyperbolic it has to be larger in size than ε₂ in both, and no such range is 0.05 eV wide. Within that stretch it comes nearest at 3.07 eV, where ε is −0.77 + 18i across c and 0.84 + 20i along c."]}, "run_times": {"this_property": ["r²SCAN single point with independent-particle optics (10 atoms, 432 k-points, 149 bands, k·p interpolation between the k-points, spin-polarised): 61 s on 16 vCPUs (AMD EPYC)."]}}